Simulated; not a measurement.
{"formula": "V2Fe2Au", "space_group": "P4/mbm", "property": "relaxed structure and formation energy", "method": {"name": "r²SCAN", "program": "our DFT code", "known_error": "On magnetic metals in our tests, it missed measured formation enthalpies by 0.08 eV per atom and volumes by 2% on average. Its competing phases and elements may have used any of our builds. Put on one zero, their energies agreed within 0.13 meV per atom in nine of ten, but about one magnetic run in fifty ended in another state."}, "notes": ["A learned potential took the relaxation's first steps, and DFT finished it. No distortion of lower symmetry was looked for, except any that an order of spins or orbitals brings, so the crystal may be unstable against one.", "The values with spin–orbit coupling rest on a further run, with no atom moved and the spins started along c. All the others leave it out. In our tests on six compounds, our DFT code and VASP differed by 0.01 eV per atom on average in the coupling's effect on the formation energy.", "The hull is built from a list of measured and predicted phases of these elements, in the same method. Most of those were relaxed by a learned potential and then loosely by DFT, which in a few left the potential's cell as it was.", "In our tests the cohesive energies of 22 transition metals missed by 0.4 eV per atom on average, and a compound carries its elements' errors in proportion.", "The states at the Fermi level are averaged over about 0.1 eV.", "The formation energy is relative to bcc V, ferromagnetic bcc Fe and fcc Au.", "Our list of phases has no other structure of this formula, so none was compared.", "r²SCAN puts the magnetic metals Cr, Fe and Co too low in energy beside many of their compounds, so one that has been made can seem unstable, most of all where that element is among its competing phases. In our tests, the formation energies of CoSb, Co₂P, Zr₂Co, HfCo₂, FeGe, FeSi and Cr₃Si lay about 0.1 to 0.2 eV per atom above measured ones, but those of Pt's alloys with Cr or Fe (CrPt₃, FePt, FePt₃ and Fe₃Pt) lay about as far below.", "r²SCAN can give a metal moments that are too large, or that the real one lacks, and can choose the wrong order.", "r²SCAN's large moments on V made several metals' volumes over 5% too large in our tests."], "structure": {"cell": {"a": 6.933, "c": 2.843}, "sites": [["V", "4g", 0.1652, 0.6652, 0], ["Fe", "4h", 0.3696, 0.8696, 0.5], ["Au", "2b", 0, 0, 0.5]], "relaxed_in": "r²SCAN", "before_relaxation": {"source": "a calculated one from the Alexandria database", "space_group": "P4/mbm", "cell": {"a": 6.825, "c": 2.788}, "sites": [["V", "4g", 0.1583, 0.6583, 0], ["Fe", "4h", 0.3653, 0.8653, 0.5], ["Au", "2b", 0, 0, 0.5]]}}, "values": {"formation_energy_eV_per_atom": 0.09, "energy_above_hull_meV_per_atom": 226, "cohesive_energy_eV_per_atom": 4.33, "band_gap_eV": 0.0, "states_at_fermi_level_per_eV_per_atom": 0.68, "unenhanced_sommerfeld_coefficient_mJ_per_K2_per_mol_of_atoms": 1.6, "density_g_per_cm3": 9.97, "volume_Å3_per_atom": 13.67, "magnetic_order": "ferrimagnetic", "kind_of_order_is_decided_in_this_method": true, "net_moment_μB_per_formula_unit": 0.9, "formation_energy_with_spin_orbit_eV_per_atom": 0.077, "band_gap_with_spin_orbit_eV": 0.0, "states_at_fermi_level_with_spin_orbit_per_eV_per_atom": 0.68, "dimensions_of_bonding": 3, "is_polar": false, "nearest_neighbours_Å": {"V–Fe": 2.46, "Fe–Au": 2.72}, "neighbours": {"V": "6 Fe (2 at 2.46 and 4 at 2.51 Å), 2 V at 2.84 Å and 4 Au at 2.95 Å", "Fe": "6 V (2 at 2.46 and 4 at 2.51 Å), 3 Fe (1 at 2.56 and 2 at 2.84 Å) and 2 Au at 2.72 Å", "Au": "4 Fe at 2.72 Å, 2 Au at 2.84 Å and 8 V at 2.95 Å"}, "lowest_mixture_of_other_formulas": [{"formula": "VFe2", "space_group": "I4/mmm", "share_of_atoms": 0.6, "formation_energy_eV_per_atom": -0.127, "structure_is_by_analogy": true}, {"formula": "VAu2", "space_group": "Immm", "share_of_atoms": 0.24, "formation_energy_eV_per_atom": -0.168, "structure_is_from": "the Materials Project"}, {"formula": "V3Au", "space_group": "Pm-3n", "share_of_atoms": 0.16, "formation_energy_eV_per_atom": -0.121, "structure_is_from": "the Materials Project"}], "energy_above_that_mixture_meV_per_atom": 226}, "run_times": {"relaxation_and_ground_state": ["The learned potential PET-OMat, first guess at the structure, which DFT may not use (10 atoms): 8 s on 4 vCPUs (AMD EPYC).", "Our DFT code, r²SCAN single point, 2 runs (10 atoms, spin-polarised): 32 s (72 k-points) and 4.5 min (192 k-points, light settings) on 4 vCPUs (Intel Xeon).", "Our DFT code, r²SCAN relaxation, 2 runs (10 atoms, spin-polarised): 14 s (600 k-points, 4 steps) and 18 s (288 k-points, 6 steps) on 16 vCPUs.", "Our DFT code, r²SCAN relaxation (10 atoms, 288 k-points, 6 steps): 48 s on 4 vCPUs (Intel Xeon).", "Our DFT code, r²SCAN single point, 33 runs: from 16 s (10 atoms, 216 k-points, light settings) to 1.8 min (20 atoms, 108 k-points, spin-polarised, light settings) on 4 vCPUs (Intel Xeon), summing to 32 min.", "Our DFT code, r²SCAN single point, 21 runs (spin-polarised): from 10 s to 61 s (both of those: 10 atoms, 216 k-points, light settings) on 16 vCPUs, summing to 11 min.", "Our DFT code, r²SCAN relaxation (20 atoms, 160 k-points, spin-polarised, 11 steps): 9.8 min on 16 vCPUs (AMD EPYC).", "Our DFT code, r²SCAN single point with band energies (10 atoms, 600 k-points, bands at 178 k-points, spin-polarised): 23 s on 16 vCPUs (Intel Xeon).", "Our DFT code, r²SCAN single point with density of states (10 atoms, 162 k-points, 1,296-point k-mesh for the density of states, spin-polarised): 19 s on 16 vCPUs (Intel Xeon).", "Our DFT code, r²SCAN+SOC single point with density of states (10 atoms, 162 k-points, 1,296-point k-mesh for the density of states): 79 s on 16 vCPUs (Intel Xeon).", "Together these used 8.7 vCPU-hours."]}}